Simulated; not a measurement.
{"formula": "Sr2YMoO6", "space_group": "P2_1/c", "property": "relaxed structure and formation energy", "method": {"name": "r²SCAN+U (U = 2.7 eV on Mo)", "program": "dft", "known_error": "On oxides and halides with a U in our tests, it missed measured formation enthalpies by 0.03 eV per atom and volumes by 1% on average. Its competing phases and elements may have used one too. Put on one zero, their energies agreed within 0.13 meV per atom in nine of ten, but about one magnetic run in fifty ended in another state."}, "notes": ["A learned potential took the relaxation's first steps, and DFT finished it. No distortion of lower symmetry was looked for, except any that an order of spins or orbitals brings, so the crystal may be unstable against one.", "The hull is built from a list of measured and predicted phases of these elements, in the same method. Most of those were relaxed by a learned potential and then loosely by DFT, which in a few left the potential's cell as it was.", "The energies of the metals with a U, and of O₂, F₂ and Cl₂, each have a shift that is fitted to measured formation enthalpies.", "A label such as O1 counts that element's sites, in the structure's order.", "The formation energy is relative to fcc Sr (ferromagnetic in r²SCAN, unlike the real metal; the moments lower that metal by about 8 meV per Sr atom), hcp Y (ferromagnetic in r²SCAN, unlike the real metal; the moments lower that metal by about 40 meV per Y atom), Mo's fitted energy and O₂'s fitted energy.", "Our list of phases has no other structure of this formula, so none was compared.", "The gap in r²SCAN+U may be too narrow, but a U on Mo or W can also open a gap in a crystal that is really a metal.", "r²SCAN+U can choose the wrong magnetic order, or give one to a crystal that really has none.", "A U can give moments to a compound with one d electron that really has none, as it does the metal SrVO₃, and VO₂, whose ions really pair."], "caution": "Some of these results are doubtful; see the notes after them.", "structure": {"cell": {"a": 5.769, "b": 5.834, "c": 10.036, "beta": 124.49}, "sites": [["Sr", "4e", 0.2569, 0.0378, 0.7522], ["Y", "2a", 0, 0, 0], ["Mo", "2d", 0.5, 0, 0.5], ["O", "4e", 0.1888, 0.021, 0.2637], ["O", "4e", 0.2647, 0.6875, 0.035], ["O", "4e", 0.3481, 0.219, 0.0414]], "relaxed_in": "r²SCAN+U (U = 2.7 eV on Mo)", "before_relaxation": {"source": "a calculated one from the Alexandria database", "space_group": "P2_1/c", "cell": {"a": 5.827, "b": 5.921, "c": 10.15, "beta": 124.52}, "sites": [["Sr", "4e", 0.2571, 0.0392, 0.7518], ["Y", "2a", 0, 0, 0], ["Mo", "2d", 0.5, 0, 0.5], ["O", "4e", 0.184, 0.0255, 0.2629], ["O", "4e", 0.2668, 0.689, 0.0378], ["O", "4e", 0.3502, 0.2187, 0.044]]}}, "values": {"formation_energy_eV_per_atom": -3.078, "energy_above_hull_meV_per_atom": 0, "band_gap_eV": 0.9, "gap_is_direct": false, "least_direct_gap_eV": 1.02, "density_g_per_cm3": 5.44, "volume_Å3_per_atom": 13.92, "magnetic_order": "ferromagnetic", "kind_of_order_is_decided_in_this_method": true, "net_moment_μB_per_formula_unit": 1.0, "dimensions_of_bonding": 3, "is_polar": false, "nearest_neighbours_Å": {"Mo–O": 1.92, "Y–O": 2.21, "Sr–O": 2.51}, "neighbours": {"Sr": "10 O (8 at 2.51 to 2.88 and 2 at 3.29 to 3.31 Å) [2 more O at 3.48 to 3.56 Å]", "Y": "6 O (2 at 2.21, 2 at 2.22 and 2 at 2.27 Å) [YO₆ octahedron]", "Mo": "6 O (2 at 1.92 and 4 at 2.01 Å) [MoO₆ octahedron]", "O1": "1 Mo at 2.01 Å, 1 Y at 2.22 Å and 4 Sr (2 at 2.51 to 2.62 and 2 at 3.29 to 3.31 Å)", "O2": "1 Mo at 1.92 Å, 1 Y at 2.27 Å and 3 Sr (1 at 2.57, 1 at 2.84 and 1 at 2.88 Å)", "O3": "1 Mo at 2.01 Å, 1 Y at 2.21 Å and 3 Sr (1 at 2.53, 1 at 2.83 and 1 at 2.84 Å)"}, "shortest_distances_of_other_pairs_Å": {"Sr–Mo": 3.39, "Sr–Y": 3.41}, "lowest_mixture_of_other_formulas": [{"formula": "Sr3MoO6", "space_group": "P1", "share_of_atoms": 0.417, "formation_energy_eV_per_atom": -2.848, "structure_is_by_analogy": true}, {"formula": "Sr4Mo3O10", "space_group": "Pbca", "share_of_atoms": 0.283, "formation_energy_eV_per_atom": -2.695, "structure_is_by_analogy": true}, {"formula": "Y2O3", "space_group": "Ia-3", "share_of_atoms": 0.25, "formation_energy_eV_per_atom": -3.96, "structure_is_from": "the Materials Project"}, {"formula": "SrMoO4", "space_group": "I4_1/a", "share_of_atoms": 0.05, "formation_energy_eV_per_atom": -2.678, "structure_is_from": "the Materials Project"}], "energy_above_that_mixture_meV_per_atom": -3}, "notes_on_the_results": {"notes": ["Through its 10 O, Sr shares faces with 2 Sr, 2 Y and 2 Mo, edges with 4 Sr, 2 Y and 2 Mo, and corners with 8 Sr. Through its 6 O, Y shares faces with 4 Sr, edges with 4 Sr, and corners with 6 Mo. Through its 6 O, Mo shares faces with 4 Sr, edges with 4 Sr, and corners with 6 Y.", "The relaxed crystal is itself among the listed phases, one built by analogy with a form of Sr₂DyMoO₆.", "Occupations of the d shells' natural orbitals, out of 1 for each spin, with U = 2.7 eV on Mo: Mo, majority 0.97, 0.41, 0.38, 0.34, 0.32 and minority 0.38 × 2, 0.29, 0.28, 0.23.", "The electrons with a U may settle in several states, and this is the lowest that a search found in this cell.", "The band gap is indirect, from the zone-boundary point k = (0.5, 0, 0) to Γ. Both edges of the gap belong to the majority spin. The least direct gap within one spin lies at a point near k = (0, 0, 0.4). Here k is in the reciprocal axes of the conventional cell."]}, "run_times": {"relaxation_and_ground_state": ["The learned potential PET-MAD, first guess at the structure, which DFT may not use (20 atoms): 16 s on 4 vCPUs (AMD EPYC).", "r²SCAN+U single point, 5 runs (20 atoms): from 13 s (48 k-points, light settings) to 31 s (36 k-points, spin-polarised) on 4 vCPUs (AMD EPYC), summing to 1.7 min.", "r²SCAN+U single point, 17 runs (spin-polarised): from 8 s (20 atoms, 48 k-points, light settings) to 5.3 min (80 atoms, 48 k-points) on 16 vCPUs (AMD EPYC), summing to 17 min.", "r²SCAN+U search for the lowest filling of the orbitals, 2 runs (20 atoms, 8 k-points, spin-polarised, light settings): 17 s to 4.0 min each on 4 vCPUs (AMD EPYC).", "r²SCAN+U relaxation (20 atoms, 72 k-points, spin-polarised, 16 steps): 63 s on 16 vCPUs (AMD EPYC).", "r²SCAN+U single point with band energies, 2 runs (20 atoms, 192 k-points, spin-polarised): 38 s (bands at 36 k-points) and 72 s (bands at 161 k-points) on 16 vCPUs (AMD EPYC).", "Together these used 5.6 vCPU-hours."]}}